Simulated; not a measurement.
{"formula": "C12H12N2Te2", "space_group": "P-1", "property": "refractive index and optical absorption", "method": {"name": "r²SCAN+rVV10 by independent particles, moved to HSE06's gap, without excitons, local fields, phonons or spin–orbit coupling", "program": "dft", "known_error": "In our tests on three crystals of molecules or rare-gas atoms the refractive index was 6 to 9% too high, partly because their relaxed cells are denser than the measured ones."}, "notes": ["Local fields, which are strong in a molecule or a molecular ion, would lower the index most along its bonds, and can halve the birefringence. If p, d or f levels of Te form a band edge, spin–orbit coupling mixes them, which can brighten a weak or forbidden transition, though not one that parity forbids, and can shrink the spread between polarisations.", "The onsets rest on HSE06's gap, which is too narrow in such crystals, and leave out excitons, which lower a real edge and so take back much of that error, or reverse it. In our two tests, that gap lay 0.3 and 0.4 eV above the measured edge of absorption.", "Coordinates of k are in the reciprocal axes of the conventional cell."], "caution": "The crystal's structure or ground state is in some doubt; see the notes after the results.", "structure": {"cell": {"a": 6.725, "b": 7.425, "c": 7.666, "alpha": 63.83, "beta": 67.42, "gamma": 87.57}, "sites": [["C", "2i", 0.0222, 0.1783, 0.1352], ["C", "2i", 0.0616, 0.7147, 0.0179], ["C", "2i", 0.074, 0.3358, 0.7723], ["C", "2i", 0.2832, 0.2854, 0.7209], ["C", "2i", 0.2852, 0.6587, 0.958], ["C", "2i", 0.3509, 0.183, 0.8838], ["H", "2i", 0.0148, 0.4156, 0.6493], ["H", "2i", 0.3108, 0.5833, 0.858], ["H", "2i", 0.3113, 0.5551, 0.0989], ["H", "2i", 0.3912, 0.3246, 0.558], ["H", "2i", 0.4111, 0.7925, 0.8681], ["H", "2i", 0.5137, 0.1422, 0.8513], ["N", "2i", 0.2223, 0.1284, 0.088], ["Te", "2i", 0.1732, 0.915, 0.5372]], "relaxed_in": "r²SCAN+rVV10", "starting_structure": "a measured one from the Crystallography Open Database"}, "values": {"refractive_index_at_long_wavelengths": 2.02, "electronic_permittivity": 4.08, "refractive_index_at_589_nm": 2.21, "refractive_index_at_589_nm_by_polarisation": {"at 15° from b": 1.8, "at 27° from a": 2.36, "at 21° from c": 2.43}, "birefringence_at_long_wavelengths": 0.525, "birefringence_at_589_nm": 0.633, "abbe_number": null, "onset_of_direct_absorption_at_1_per_μm_eV": 2.16, "onset_above_band_gap_eV": 0.02, "onset_of_direct_absorption_at_10_per_μm_eV": 2.98, "direct_absorption_at_589_nm_per_μm": 0, "efficiency_of_an_ideal_solar_cell_0.5_μm_thick_by_direct_absorption_percent": 17.0}, "ground_state": {"method": "r²SCAN+rVV10", "program": "dft", "energy_above_hull_meV_per_atom": 209, "magnetic_order": "none"}, "notes_on_the_results": {"notes": ["Every transition is moved up by 0.58 eV, which makes the least direct gap 2.14 eV, as in HSE06. That is also its band gap.", "The transition across r²SCAN+rVV10's least direct gap, at the zone-boundary point k = (0.5, 0, 0.5), is weak: its Kane energy 2|p|²/m is 0.24 eV, as a mean over polarisations. The first transition at that point whose mean Kane energy is 1 eV or more lies 2.93 eV higher.", "Some polarisation reaches 1 per μm at 2.14 eV, and at 2.99 eV all of them do, a spread of 0.85 eV. The first polarisation lies at 34° from a and the last at 19° from b, 54° apart. In between, the strongest absorption falls back to 1.7 per μm, at 2.78 eV.", "Up to 9 eV, the mean ε₂, smoothed by 0.1 eV, has 6 peaks, of which the lowest in energy and the most prominent are 0.45 at 2.4 eV, 2.4 at 3.1 eV, 5.0 at 5.2 eV and 5.8 at 6.2 eV.", "The mean index rises by 0.0532 from 656 to 486 nm, for an Abbe number of 22.9, which doesn't count, since the crystal absorbs at or near those wavelengths.", "Sunlight (AM1.5G) offers 11.8 mA/cm² above the band gap of 2.14 eV, of which a film 500 nm thick on a mirror, with no reflection at its front, absorbs 10.1. With only the radiative loss of a perfect absorber with that gap, a film's efficiency would be 17.0%.", "The remaining notes are on the crystal's structure and ground state.", "In our tests on crystals of molecules, so narrow a gap in r²SCAN+rVV10 was typically 25 to 40% narrower than HSE06's, which may itself be too narrow."]}, "run_times": {"this_property": ["HSE06 single point with band energies (28 atoms, 36 k-points, bands at 6 k-points): 22 s on 16 vCPUs (AMD EPYC).", "r²SCAN+rVV10 single point with independent-particle optics (28 atoms, 64 k-points, 124 bands, k·p interpolation between the k-points): 33 s on 16 vCPUs (AMD EPYC).", "r²SCAN+rVV10 single point with independent-particle optics (28 atoms, 64 k-points, 1 k-point for the optics, 38 empty bands): 18 s on 16 vCPUs (AMD EPYC).", "Together these used 19 vCPU-minutes."]}}